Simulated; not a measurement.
{"formula": "KSn2(PO4)3", "space_group": "R-3c", "property": "orbital make-up of the electronic states", "method": {"name": "r²SCAN, with Löwdin's projections of the states", "program": "our DFT code", "known_error": "In our tests on 61 crystals, our DFT code and VASP agreed within 0.05 eV on a centre and 1 point on a share nine times in ten, but another choice of orbitals often changes a share by 10 to 60% of itself, and typically moves a centre by 0.1 eV, or by 0.3 for an early metal's d and 0.7 for a metal's p."}, "notes": ["Our DFT code projects the states on free atoms' orbitals, made orthogonal by Löwdin's method, and our own script averages over energy, so counts and shares are approximate.", "A shell's centre is the mean energy of the middle 80% of its filled states, over all its element's atoms, and its marks are the means around their 10% and 90% points. Its count includes its share of the bonds, so a formally empty shell has one too.", "What a shell has below the lowest energy that is counted, as in the 2s bands of N, O and F, is left out, so its count can be short.", "Energies are from the valence-band top, and states are counted down to −12 eV, or −17 for K 3p and Sn 5s. A shell may have gaps between its marks, so its centre is a mean and needn't be a level. Weight in a distant band can pull a mark far out, and the centre too.", "The shares of the highest filled and the lowest empty state are means over any states that are degenerate with them. Those within 0.3 eV can differ, since a flatter band nearby can outweigh that state.", "These states are calculated without spin–orbit coupling, which would split Sn 5p.", "The remaining notes are on the crystal's structure and ground state.", "The gap in r²SCAN is typically 20 to 30% too narrow, by our tests."], "caution": "Some of these results are doubtful; see the notes after them.", "structure": {"cell": {"a": 8.552, "c": 23.658}, "sites": [["K", "6b", 0, 0, 0], ["Sn", "12c", 0, 0, 0.1513], ["P", "18e", 0.2883, 0, 0.25], ["O", "36f", 0.0252, 0.1944, 0.9035], ["O", "36f", 0.0556, 0.2188, 0.1984]], "relaxed_in": "r²SCAN", "starting_structure": "a calculated one from the Materials Cloud three-dimensional crystals database, as copied in the data set Massive Atomic Diversity"}, "values": {"filled_shells": {"K 3p": {"electrons_per_atom": 6.0, "centre_eV": -10.82, "lower_mark_eV": -10.8, "upper_mark_eV": -10.8}, "Sn 5s": {"electrons_per_atom": 0.6, "centre_eV": -8.55, "lower_mark_eV": -10.1, "upper_mark_eV": -4.4}, "Sn 5p": {"electrons_per_atom": 0.9, "centre_eV": -5.87, "lower_mark_eV": -8.4, "upper_mark_eV": -2.4}, "P 3p": {"electrons_per_atom": 1.1, "centre_eV": -5.11, "lower_mark_eV": -7.2, "upper_mark_eV": -2.6}, "O 2p": {"electrons_per_atom": 5.1, "centre_eV": -2.77, "lower_mark_eV": -7.0, "upper_mark_eV": -0.5}}, "shares_within_0.3_eV_of_the_valence_band_top_percent": {"O 2p": 99, "the rest": 1}, "shares_within_0.3_eV_of_the_conduction_band_bottom_percent": {"Sn 5s": 46, "O 2p": 10, "P 3p": 1, "the rest": 43}, "shares_of_the_highest_filled_state_percent": {"O 2p": 99, "the rest": 1}, "shares_of_the_lowest_empty_state_percent": {"Sn 5s": 46, "O 2p": 8, "the rest": 46}}, "ground_state": {"method": "r²SCAN", "program": "our DFT code", "energy_above_hull_meV_per_atom": 8, "magnetic_order": "none"}, "notes_on_the_results": {"notes": ["The highest energy at which K 3p holds most of the states is −10.79 eV, and the next band begins 0.05 eV above that.", "The rest of the states lies in shells that aren't named, such as most elements' outer s, or in no orbital, as between the atoms. At the conduction-band bottom it is so large that the named shells are a poor description. Most metals' empty p shells aren't projected on, so their neighbours' counts and shares take in part of that weight.", "The remaining notes are on the crystal's structure and ground state.", "The crystal lies 8 meV per atom above another structure of this formula, a measured one (COD 2230978) in space group R-3."]}, "run_times": {"this_property": ["Our DFT code, r²SCAN single point with density of states (36 atoms, 4×4×4 k-mesh, 8×8×8 k-mesh for the density of states): 44 s on 16 vCPUs (AMD EPYC)."]}}